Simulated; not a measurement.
{"what": "The passage of one V atom through monolayer 1H-WS₂ with a vacancy of one W and three of its S neighbours (cut from the upper face).", "series": ["Metals through monolayer 1H-WS₂ with a vacancy of one W and three of its S neighbours (cut from the upper face) (the metal changes)", "V through openings in monolayer 1H-WS₂ (the opening changes)"], "method": "Plane-wave PAW DFT in our DFT code, with a smooth cutoff about 390 eV, Gaussian smearing of 0.01 eV, a dipole correction and a search for lower electronic states at each minimum and top. Structures, and every value that names no other method, are from r²SCAN+rVV10 on Γ alone, at its own lattice constant. The values of HSE06+rVV10, rev-vdW-DF2, RPBE are single points at those structures, and not their own minima or saddles. HSE06's rVV10 has our DFT code's own fitted damping. RPBE has no dispersion. Each value under energies includes the change that r²SCAN+rVV10 gave on a Γ-centred 3×3 k-mesh. The periodic cell is neutral, with one guest, and the sheet free-standing, with no substrate, metal film or field. Energies are static, with no zero-point or thermal terms, and with collinear spin and no spin–orbit coupling.", "search": "The learned potential PET-MAD-S 1.6 proposed the structures: it dropped the atom on up to ten spots of each face (or of one, where they're alike) and put it at 16 random places in the sheet, all within 2.4 Å of the defect's middle. The minima and tops given here were then relaxed in r²SCAN+rVV10, with every atom free and the cell fixed, the tops by a climbing elastic band. The atom was also dropped into the widest channel in r²SCAN+rVV10 itself. The path is the lowest over all those hops, which may be joined through copies by symmetry. Hops that looked far lower than the highest weren't climbed. No path was tried on which the atom stays behind in place of one of the sheet's, so a lower route may exist.", "lab_check": "The barriers are unchecked, as we found no measured one for a metal's passage through a known opening. Against related measurements, mostly on supported sheets or bulk crystals, r²SCAN+rVV10 missed two of our marks. Taking a top under the free atom's energy plus 0.3 eV as passable, it gave 4 of 5 reported outcomes (3 of them inferred with DFT's help), but not the only one that was blocked, Au at bilayer silica. For K on graphene it gave a binding 46% (0.46 eV) stronger, and a height just over 7% lower, than those on graphite, against marks of 25% and 7%. It met our marks on 6 bond lengths in graphene's holes (1.2% off on average; 4 are EXAFS fits of N-doped carbon powders) and on adatoms' sites and magnetism (5 of 6 right, but not Co's site).", "known_errors": "The search can miss a lower path or minimum. A second one, with other random starts and twice the effort, moved 5 of 58 random cases' barriers by over 0.1 eV: one down by 0.4 eV (53%), and four up by 8 to 14%. Another learned potential led DFT to a barrier over 0.1 eV lower in 2 of 27 (by 4 to 5%), and to such a deeper minimum in 1 of 28 (by 7% of its binding). Cells about twice as large moved 10 barriers by 0.05 eV on average (1.5% of their mean, but 45% of the smallest), and their binding energies by up to 7%, though the cases that depend most on the k-mesh weren't among them. In 4 cases VASP, on the same structures, differed by up to 0.02 eV in the barrier (at most 8%) and up to 0.13 eV in the binding energy (29% of that one).", "definitions": "A minimum counts if the guest has pulled none of the sheet's atoms from its place and lies within 3.2 Å of the defect's axis, or else only where no other was found. A landing is the lowest such one that an atom dropped from that side relaxed into, which can lie within the sheet, or at which the proposed paths stopped at over 2.1 Å from the middle on that side, if the way from there has the same top. A barrier is the path's top over that landing, so it leaves out the energy to get away again afterwards. The binding energy is the free atom's and the empty sheet's, less that of the deepest minimum that counts, which needn't lie on the path. A height is over the sheet's middle plane, as that lies about the atom. The solid metal is bcc V.", "empty_sheet": {"cell": "W26S51", "unstrained_lattice_constant_A": 3.17, "faces_are_alike": false, "widest_straight_channel_radius_to_the_nuclei_A": 1.7, "cell_moment_muB": {"r²SCAN+rVV10": 0.0, "HSE06+rVV10": 0.0, "rev-vdW-DF2": 0.0, "RPBE": 0.0}, "highest_filled_and_lowest_empty_level_from_the_upper_vacuum_eV": {"r²SCAN+rVV10": [-5.67, -4.69], "HSE06+rVV10": [-5.92, -4.55]}, "about": "This is the lowest form that was found from starts near the plain cut. One whose atoms have hopped to other sites could be lower.", "largest_move_as_the_opening_relaxed_A": 2.45, "rebuilt": "Its lowest form that was found, which is used here, has moved one S from a height of -1.6 to 0.8 Å."}, "free_atom_moment_muB": {"r²SCAN+rVV10": 5.0, "HSE06+rVV10": 5.0, "rev-vdW-DF2": 5.0, "RPBE": 5.0}, "outcome": "From above the atom relaxes as far as it does from below, so no barrier was found on the way in. What holds it back is the depth of its minimum. From below, another drop stopped further out, at a height of -2.5 Å and 3.5 eV higher in r²SCAN+rVV10, and the hop in from there wasn't climbed. In r²SCAN+rVV10 the opening holds the atom 4.5 eV more tightly than the perfect sheet does, so getting away costs more than passing.", "energies": {"barrier_from_above_eV": {"r²SCAN+rVV10": 0.0}, "barrier_from_below_eV": {"r²SCAN+rVV10": 0.0}, "binding_energy_eV": {"r²SCAN+rVV10": 6.49, "HSE06+rVV10": 5.92, "rev-vdW-DF2": 7.07, "RPBE": 6.4}, "deepest_minimum_over_the_solid_metal_eV": {"r²SCAN+rVV10": -1.58}, "deepest_minimum_over_an_adatom_on_the_perfect_sheet_eV": {"r²SCAN+rVV10": -4.55, "HSE06+rVV10": -4.4, "rev-vdW-DF2": -4.86, "RPBE": -4.85}}, "agreement": {"binding_energy": "The 4 functionals span 1.15 eV (18% of r²SCAN+rVV10's value), and agree on the sign."}, "landing_from_above": {"height_A": -0.19, "nearest_neighbours_A": {"S": [2.26, 2.26, 2.28], "W": [2.96, 2.96, 3.12, 3.12, 3.21, 3.21]}, "guest_hirshfeld_moment_muB": 0.37, "guest_bader_charge_e": 1.19, "largest_move_of_a_sheet_atom_A": 0.56, "cell_moment_muB": {"r²SCAN+rVV10": 1.0, "HSE06+rVV10": 1.0, "rev-vdW-DF2": 1.0, "RPBE": 1.0}, "highest_filled_and_lowest_empty_level_from_the_upper_vacuum_eV": {"r²SCAN+rVV10": [-5.82, -5.53], "HSE06+rVV10": [-6.02, -5.43]}}, "structures": {"about": "Cartesian positions in Å, from r²SCAN+rVV10, of the guest and of 24 of the sheet's atoms about its way.", "cell": [[14.265, 8.236, 0.0], [-14.265, 8.236, 0.0], [0.0, 0.0, 17.0]], "empty": ["W 3.17 0.02 -0.01", "S 4.71 -0.87 1.56", "S -2.96 1.71 1.44", "S -3.17 1.83 -1.69", "S 1.16 -0.67 0.84", "W -1.57 2.78 -0.19", "S 0.06 1.61 -1.25", "S -1.55 4.51 1.47", "S -1.60 4.61 -1.67", "W 1.62 2.80 -0.10", "S 3.09 1.85 1.53", "S 3.17 1.78 -1.62", "S 1.56 4.56 1.51", "W -1.62 -2.80 -0.10", "S -0.05 -3.60 1.53", "S 0.05 -3.64 -1.62", "W 1.57 -2.75 -0.01", "S 3.10 -3.64 1.56", "S -3.17 -3.63 1.51", "S -3.15 -3.70 -1.64", "S -4.68 -0.91 1.47", "S -4.79 -0.91 -1.67", "W -3.19 -0.04 -0.19", "S -1.36 -0.86 -1.25"], "landing_from_above": ["V -0.11 0.06 -0.21", "W 3.09 0.01 0.01", "S 4.68 -0.86 1.58", "S -2.95 1.70 1.45", "S -3.16 1.82 -1.67", "S 1.30 -0.75 1.38", "W -1.50 2.68 -0.17", "S 0.06 1.74 -1.71", "S -1.53 4.46 1.46", "S -1.59 4.56 -1.66", "W 1.53 2.71 -0.11", "S 3.07 1.84 1.52", "S 3.14 1.78 -1.60", "S 1.54 4.51 1.48", "W -1.58 -2.68 -0.11", "S -0.06 -3.58 1.52", "S 0.03 -3.61 -1.60", "W 1.54 -2.68 0.01", "S 3.08 -3.62 1.58", "S -3.13 -3.58 1.49", "S -3.13 -3.67 -1.64", "S -4.63 -0.90 1.46", "S -4.74 -0.90 -1.66", "W -3.07 -0.04 -0.17", "S -1.48 -0.92 -1.71"]}, "run_times": ["relaxation with r²SCAN+rVV10 in our DFT code (3 atoms): 5 s on 8 vCPUs (AMD EPYC).", "starting structures, relaxed by the learned potential PET-MAD-S 1.6 (77 atoms): 60 s on 4 vCPUs (AMD EPYC).", "r²SCAN+rVV10 relaxations in our DFT code, with searches for lower electronic states, 30 runs (77 to 78 atoms): 67 to 2,827 s each on 16 vCPUs (AMD EPYC, Intel Xeon).", "a search for resting places and paths, by the learned potential PET-MAD-S 1.6 (78 atoms): 222 s on 8 vCPUs (AMD EPYC).", "single points in our DFT code, with searches for lower electronic states, by r²SCAN+rVV10, rev-vdW-DF2, RPBE, 4 runs (1 to 78 atoms): 229 to 998 s each on 16 vCPUs (AMD EPYC, Intel Xeon).", "HSE06+rVV10 single point in our DFT code, started from r²SCAN+rVV10's, with searches for lower electronic states, 2 runs (78 atoms): 42 to 50 s each on one H100.", "HSE06+rVV10 single point in our DFT code, started from r²SCAN+rVV10's, with searches for lower electronic states, 2 runs (1 to 77 atoms): 19 to 36 s each on one H200.", "r²SCAN+rVV10 relaxation of the solid metal in our DFT code (1 atoms): 21 s on 8 vCPUs (AMD EPYC)."]}